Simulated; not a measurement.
{"property": "capture of carriers at a defect's level", "host": "Hf₀.₅Zr₀.₅O₂ in hafnia's polar orthorhombic form, with Hf and Zr in alternate (001) planes", "formula": "HfZrO4", "space_group": "Pc", "defect": "F on a site of O next to La on a site of Zr", "symbol": "F_O–La_Zr", "level": "(0/-1)", "lies_on": "site 1 of O's 4 kinds (1 Hf and 2 Zr at a mean 2.11 Å in the crystal)", "series": ["Capture at the levels of F_O–La_Zr in Hf₀.₅Zr₀.₅O₂ in hafnia's polar orthorhombic form, with Hf and Zr in alternate (001) planes", "Capture at the (0/-1) level of F_O in Hf₀.₅Zr₀.₅O₂ in hafnia's polar orthorhombic form, with Hf and Zr in alternate (001) planes, alone and with a neighbouring defect", "Capture at the (0/-1) level of La_Zr in Hf₀.₅Zr₀.₅O₂ in hafnia's polar orthorhombic form, with Hf and Zr in alternate (001) planes, alone and with a neighbouring defect"], "method": "Every value is calculated by DFT, and not measured, in our plane-wave PAW DFT code. Each is under its method's name: the screened hybrid HSE06; DD-r²SCAN, which is r²SCAN with a share of 1/ε∞ = 0.205 of unscreened exact exchange; the middle-range hybrid HISS; or plain r²SCAN, whose gap is too narrow. The cell has 144 sites, on r²SCAN's lattice, with one mean-value k-point and smooth cutoffs centred on 510 eV (HSE06 and HISS) and 570 eV (DD-r²SCAN and r²SCAN). Each charge's start came from a search of many sites, shapes and spins in r²SCAN and HSE06, on an earlier build. HSE06 relaxed those starts. To find two states that a downhill path joins, one charge's structure is then given the other charge and relaxed. Each method relaxed both states at those spins, and followed each along the line through the minima, with closed shells kept unpolarised. Lower electronic states were searched for at both minima's structures, and not at the other points. The points take a looser SCF tolerance than the default, which moved a test's energy by under 0.2 meV. Where the carrier leaves its orbital on the defect, the difference of the two curves is extended as a straight line. Levels have Kumagai and Oba's correction (Phys. Rev. B 89, 195205), and count from that method's own band edges. The ions beyond the cell are added, as a second vibration that a point charge displaces, to the relaxation energies, Huang–Rhys factors, light, barriers and cross-sections. Cross-sections follow Alkauskas, Yan and Van de Walle (Phys. Rev. B 90, 075202), on each method's anharmonic curves. All take HSE06's electron–phonon coupling with the bands within 26 meV of the edge, uncorrected for the cell's charge, and a point charge's Sommerfeld factor at HSE06's harmonic mean mass. That analysis is by our own code. There is no spin–orbit coupling, dispersion term, vibrational entropy or narrowing of the gap by vibrations.", "lab_check": {"result": "This kind missed most of the marks that were set before it was compared with measurements. Only its levels passed. The figures are HSE06's, mostly for Si, Ge and GaN, and no gate oxide or silicon nitride was checked.", "levels": "Passed in HSE06 and DD-r²SCAN, and missed in the other two. 55 of 57 were found, and missed by 0.13 eV on average (10% of the gap), and by up to 0.67. DD-r²SCAN's missed by 0.13, HISS's by 0.18 and r²SCAN's by 0.28. Differences within a host missed by 0.14 eV, which is 90% of their mean size, though those over 0.2 eV had the right sign in 93% of pairs. The only three in oxides (Ga₂O₃ and ZnO) were all about 0.4 eV too shallow (34 to 71% of their depth). HSE06's gaps of GaN and AlN are 8% too narrow, and the other hybrids' 5 to 16% too wide. Oxides' gaps may be further off.", "relaxation_energies": "Missed. 20 were too large by 0.17 eV on average (53% of the measured mean), as an offset and not a factor, and the other hybrids' were larger still. In GaN about 0.07 eV of that comes from how the measured ones are defined. Changes within a host were good to 28%, and those over 0.1 eV had the right sign in 96% of pairs. Ten phonon energies were 37% too low, largely as they leave out the ions beyond the cell.", "light": "Missed. All 16 energies were too low, by 0.45 eV on average (17%; DD-r²SCAN's missed by 12% and HISS's by 11%) and by up to 1.3 in ZnO, though changes over 0.2 eV within a host all had the right sign. Ten widths in GaN were within 11% on average, but their order was unreliable.", "cross_sections": "Missed badly. 30 of 44 got a value. The 16 that release under three times their relaxation energy were off by a median factor of 10, and by up to 10⁵. The other 14 were off by a median factor of about 6,000, and by up to 10¹⁰ or more, nearly all too low, as were all 7 at attractive centres.", "barriers": "Missed. The cross-sections' own had a value for only 11, which missed by 0.02 eV on average, or as much as their size. Of the 16 classical barriers on the curves, 8 were under 0.1 eV, and the rest were 0.12 to 2.3 eV. So a high barrier or a small cross-section here doesn't show that the real capture is slow."}, "known_error": "A random sample, of 69 levels of 25 defects, was repeated in HSE06 in a cell about twice as large, at one k-point. In gaps over 2 eV the levels moved by 0.3% of the gap on average, the relaxation energies by 1.5% of their mean and the barriers by 5% of theirs. In narrower gaps those were 1.3%, 7% and 27%, the last mostly in a few cases. Cross-sections typically moved under twofold, but at worst by over 10⁵ (in Ge). By the later, fuller set of those repeats, about one in nine distances between the minima, and one in seven Huang–Rhys factors, moved by 10% or more. Searching 26 crossings in all coordinates changed their barriers by about 20% of their mean, and lowered 5 by over 0.1 eV. In a small cell, VASP's HSE06 repeated 172 sums of the two relaxation energies to 0.3% of their mean in the wider gaps, and to 0.5% in the narrower. In one more it ended in another electronic state, and was 55% higher. A barrier that rests on an extended curve is rough. Searching 61 defects again, with three times the random moves, found a lower state at 7 of their 183 stable charges (4%).", "definitions": "Q is the mass-weighted distance along the straight line from the higher charge's minimum (x = 0) to the lower's (x = 1). A charge's relaxation energy is its energy at the other's structure above its own minimum. Its phonon energy is from the cell's curvature along Q about that minimum, and its Huang–Rhys factor counts the phonons in its relaxation. A barrier on the curves is the least classical energy at which the two states meet, with the carrier at its band's edge. Tunnelling or a crossing off the line can make a real activation energy far lower, and a repulsive centre's field adds to it. Marcus's is (released − λ)²/4λ, for the mean relaxation energy λ, where the two are within twofold. A capture is inverted if it releases more than the final charge's relaxation energy. Light's energies are vertical ones, between the level and that band's edge. They're given where they lie in the gap and both charges keep the carrier on the defect, and don't show that it glows. A width is at half height, for a Gaussian. It takes one vibration along the line for all those in the cell, and so is narrower than they would give wherever soft and stiff ones both take part. A cross-section is for direct capture by many phonons alone, into one final structure, and is the coefficient over √(3kT/m), with the density-of-states mass. It leaves out capture through excited or hydrogen-like states, other vibrations, Auger capture and light, so a real one can be far larger. The carrier is taken to be in its band, though many oxides trap holes by themselves. A host's atom between the sites, with an empty site beside it, has sometimes just swung aside by about 1 Å, with its bonds whole. A small v is a vacancy.", "notes_with_values_in_HSE06_unless_they_name_another_method": ["In this host HSE06 traps a hole with no defect, about 0.35 eV from its band's edge. So a defect binds one only by as much as its level is deeper than that.", "Some of these results are doubtful; see the notes after them."], "band_gap_eV": {"HSE06": 5.62, "DD-r²SCAN": 6.33, "HISS": 6.49, "r²SCAN": 4.47}, "level_above_valence_band_eV": {"HSE06": 5.32, "DD-r²SCAN": 5.71, "HISS": 5.99, "r²SCAN": 4.48}, "distance_between_the_minima_u½Å": {"HSE06": 1.96, "DD-r²SCAN": 1.86, "HISS": 1.71, "r²SCAN": 1.7}, "longest_move_of_an_atom_Å": {"HSE06": 0.18, "DD-r²SCAN": 0.17, "HISS": 0.14, "r²SCAN": 0.16}, "part_of_each_relaxation_energy_from_ions_beyond_the_cell_eV": 0.29, "states": [{"charge": 0, "net_spin_μB": 0, "structure_in_HSE06": "One La lies on a 7-fold site of Zr, with 7 O at 2.21 to 2.92 Å and 1 F at 2.46 Å. One F lies on a 3-fold site of O, with 1 Zr at 2.12 Å, 1 Hf at 2.22 Å, 1 La at 2.46 Å and 3 O at 2.58 to 2.74 Å. Those two atoms are 2.46 Å apart.", "relaxation_energy_eV": {"HSE06": 1.02, "DD-r²SCAN": 1.03, "HISS": 1.05, "r²SCAN": 0.82}, "phonon_energy_meV": {"HSE06": 40, "DD-r²SCAN": 43, "HISS": 48, "r²SCAN": 39}, "Huang_Rhys_factor": {"HSE06": 22.0, "DD-r²SCAN": 21.0, "HISS": 19.0, "r²SCAN": 17.0}}, {"charge": -1, "net_spin_μB": 1, "structure_in_HSE06": "One La lies on a 7-fold site of Zr, with 7 O at 2.21 to 2.91 Å and 1 F at 2.45 Å. One F lies on a 3-fold site of O, with 1 Zr at 2.17 Å, 1 Hf at 2.18 Å, 1 La at 2.45 Å and 4 O at 2.58 to 2.75 Å. Those two atoms are 2.45 Å apart.", "relaxation_is_a_rough_one_from_an_extended_curve_in": "HSE06, DD-r²SCAN, HISS and r²SCAN", "relaxation_energy_eV": {"HSE06": 0.84, "DD-r²SCAN": 0.9, "HISS": 0.92, "r²SCAN": 0.49}, "phonon_energy_meV": {"HSE06": 36, "DD-r²SCAN": 39, "HISS": 45, "r²SCAN": 29}, "Huang_Rhys_factor": {"HSE06": 19.0, "DD-r²SCAN": 19.0, "HISS": 18.0, "r²SCAN": 11.0}}], "electron_capture": {"reaction": "F_O–La_Zr(0) + e⁻ → F_O–La_Zr(-1)", "centre": "neutral", "energy_released_eV": {"HSE06": 0.3, "DD-r²SCAN": 0.62, "HISS": 0.51, "r²SCAN": -0.02}, "barrier_rests_on_an_extended_curve_in": "HSE06, DD-r²SCAN, HISS and r²SCAN", "barrier_on_the_curves_eV": {"HSE06": 0.09, "DD-r²SCAN": 0.02, "HISS": 0.05}, "Marcus's_barrier_eV": {"HSE06": 0.11, "DD-r²SCAN": 0.03, "HISS": 0.06, "r²SCAN": 0.17}, "absorbed_light_that_frees_the_carrier_eV": {"HSE06": 1.31, "DD-r²SCAN": 1.65, "HISS": 1.56, "r²SCAN": 0.8}, "direct_multiphonon_cross_section_at_300_K_cm²": {"HSE06": 1.1e-15, "DD-r²SCAN": 1.3e-14, "HISS": 3.8e-15, "r²SCAN": 1.5e-16}, "its_range_among_the_hybrids_in_decades": 1.1, "in_HSE06": {"coupling_eV_per_u½Å": 0.054, "coupling_taken_at": "F_O–La_Zr(-1)", "Sommerfeld_factor_at_300_K": 1.0, "coefficient_at_300_K_cm³_per_s": 9.2e-09, "cross_section_cm²": {"150 K": 6.1e-16, "450 K": 1.6e-15}, "its_activation_energy_near_300_K_eV": 0.03}}, "hole_capture": {"reaction": "F_O–La_Zr(-1) + h⁺ → F_O–La_Zr(0)", "centre": "attractive", "energy_released_eV": {"HSE06": 5.32, "DD-r²SCAN": 5.71, "HISS": 5.99, "r²SCAN": 4.48}, "barrier_on_the_curves_eV": {"HSE06": "over 2.5", "DD-r²SCAN": "over 2.5", "HISS": "over 2.5", "r²SCAN": "over 2.5"}, "Marcus's_barrier_eV": {"HSE06": "over 2.5", "DD-r²SCAN": "over 2.5", "HISS": "over 2.5", "r²SCAN": "over 2.5"}, "emitted_light_eV": {"HSE06": 4.31, "DD-r²SCAN": 4.68, "HISS": 4.93, "r²SCAN": 3.66}, "its_width_at_0_K_eV": {"HSE06": 0.55, "DD-r²SCAN": 0.56, "HISS": 0.58, "r²SCAN": 0.54}, "doubts_on_the_cross_section": "In HSE06 the capture releases over three times its relaxation energy, where one vibration gives far too little, and other routes usually take over. An attractive centre often captures much faster through its hydrogen-like states.", "direct_multiphonon_cross_section_at_300_K_cm²": {"HSE06": "under 1e-24", "DD-r²SCAN": "under 1e-24", "HISS": "under 1e-24", "r²SCAN": "under 1e-24"}, "in_HSE06": {"coupling_eV_per_u½Å": 0.012, "coupling_taken_at": "F_O–La_Zr(-1)", "Sommerfeld_factor_at_300_K": 9.0}}, "agreement_between_methods": {"the_level_lies": {"in the gap's upper half": "HSE06, DD-r²SCAN and HISS", "outside the gap": "r²SCAN"}, "the_lower_barrier_on_the_curves_is": {"the electron's": "HSE06, DD-r²SCAN, HISS and r²SCAN"}, "the_electron's_capture_is": {"not inverted": "HSE06, DD-r²SCAN, HISS and r²SCAN"}, "the_hole's_capture_is": {"inverted": "HSE06, DD-r²SCAN, HISS and r²SCAN"}, "range_of_λ_among_the_hybrids_as_percent_of_its_mean": 6}, "atoms_in_HSE06": {"orbital_that_takes_the_carrier": "By Löwdin's projections at x = 0.5 and one k-point, which can make like atoms differ, it has 51% on Zr1 (mostly d) and 12% on Zr2 (mostly d), and 23% on the half of the atoms that is furthest from the defect.", "bonds_and_near_distances_that_change_most_Å_from_0_to_-1": ["O10–Zr1 2.261 → 2.415", "O12–Hf4 2.284 → 2.137", "O11–Zr1 2.096 → 2.183", "O12–Zr1 2.106 → 2.173", "O11–Hf2 2.289 → 2.223", "Zr1–O7 2.154 → 2.206"], "columns": "atom | place at x = 0, in Å from the defect's middle | move to x = 1, in Å | moments at x = 0 and 1, in μB | Bader charges likewise", "nearest_atoms": ["La1 | 1.03 -0.51 0.43 | -0.01 0.02 0.00 | 0.00 0.01 | 2.20 2.20", "F1 | -1.03 0.51 -0.43 | -0.01 -0.02 -0.02 | 0.00 0.01 | -0.82 -0.83", "Zr1 | -1.84 2.27 0.42 | -0.08 -0.02 0.05 | 0.00 0.50 | 2.75 2.39", "O1 | 1.79 1.36 -0.46 | 0.00 0.01 0.00 | 0.00 0.00 | -1.36 -1.36", "Hf1 | -1.45 -0.66 -2.27 | -0.01 0.01 0.01 | 0.00 0.00 | 2.78 2.78", "O2 | 2.40 -1.71 1.77 | 0.00 0.00 -0.01 | 0.00 0.00 | -1.38 -1.38", "O3 | 0.23 0.50 2.42 | 0.00 -0.01 0.02 | 0.00 0.00 | -1.37 -1.37", "O4 | 2.60 -1.71 -0.96 | 0.00 0.00 0.01 | 0.00 0.00 | -1.38 -1.38", "O5 | -0.28 -1.98 -0.98 | 0.01 -0.01 0.01 | 0.00 0.00 | -1.40 -1.40", "O6 | -0.43 -1.98 1.73 | 0.00 0.00 0.00 | 0.00 0.00 | -1.38 -1.38", "O7 | -3.53 1.17 -0.33 | -0.02 -0.10 -0.10 | 0.00 0.03 | -1.36 -1.37", "O8 | -2.81 -1.52 -0.90 | 0.01 -0.04 -0.01 | 0.00 0.00 | -1.39 -1.39", "O9 | 0.31 0.43 -2.84 | 0.00 0.00 0.01 | 0.00 0.00 | -1.39 -1.39", "O10 | -0.21 3.11 -0.91 | 0.03 0.05 -0.03 | 0.00 0.01 | -1.39 -1.39", "O11 | -0.38 3.13 1.66 | 0.05 0.01 0.02 | 0.00 0.02 | -1.39 -1.40", "Hf2 | 1.23 2.15 2.95 | -0.01 0.02 -0.01 | 0.00 0.01 | 2.77 2.76", "O12 | -3.01 3.51 1.66 | 0.05 0.14 0.11 | 0.00 0.05 | -1.38 -1.42", "Hf3 | -4.06 2.11 2.93 | 0.01 0.02 -0.01 | 0.00 0.07 | 2.78 2.73", "Hf4 | -1.40 4.50 2.94 | 0.01 -0.01 0.00 | 0.00 0.03 | 2.78 2.76", "Zr2 | -4.42 4.50 0.37 | 0.03 -0.06 0.01 | 0.00 0.11 | 2.74 2.68"]}, "curves_in_HSE06": {"columns": "x | Q in u½Å | the cell's energy in eV above its own minimum, of F_O–La_Zr(0) | of F_O–La_Zr(-1). Brackets mark a point that the curve leaves out, as one charge's electrons are changing their state there or before it, and a dash one that wasn't obtained.", "points": ["-1.84 | -3.61 | 2.612 | (2.812)", "-1.36 | -2.67 | 1.407 | (1.642)", "-0.90 | -1.76 | 0.604 | (0.869)", "-0.44 | -0.86 | 0.141 | (0.431)", "0.00 | 0.00 | 0.000 | (0.293)", "0.25 | 0.49 | 0.046 | (0.251)", "0.50 | 0.98 | 0.183 | 0.133", "0.75 | 1.47 | 0.411 | 0.036", "1.00 | 1.96 | 0.730 | 0.000", "1.50 | 2.94 | 1.639 | 0.162", "1.96 | 3.84 | 2.780 | 0.613", "2.42 | 4.76 | 4.271 | 1.408", "2.91 | 5.72 | 6.157 | 2.607"]}, "host_crystal": {"primitive_cell_Å": ["0.0000 5.0511 0.0000", "-0.0077 0.0000 5.0781", "5.2654 0.0000 -0.0080"], "supercell_matrix": [[-2, 1, -1], [1, -2, -1], [-1, -2, 1]], "nearest_image_Å": 12.5, "means_over_directions_in_r²SCAN": {"optical_permittivity": 4.88, "static_permittivity": 23.6, "mean_longitudinal_optical_phonon_meV": 83}, "masses_of_one_band_and_valley_in_HSE06": {"electron": {"density_of_states": 1.8, "harmonic_mean": 1.8}, "hole": {"density_of_states": 2.5, "harmonic_mean": 1.7}}}, "notes_on_the_results": {"notes_with_values_in_HSE06_unless_they_name_another_method": ["This F_O–La_Zr(0) lies 0.05 eV above the lowest that was found at that charge. The level between the two charges' lowest states is at 5.38 eV from the valence band's edge.", "F_O–La_Zr(-1) is never the lowest charge if another defect of the same atoms counts at -2 (a negative U), by at least 0.16 eV: 0 and -2 are equal at 5.22 eV from the valence band's edge, though their lowest states and its own aren't all on one kind of site.", "In r²SCAN the level lies outside the gap, so one of the two charges would give up its carrier to a band."]}, "run_times": ["HSE06 relaxation and search for lower electronic states in our DFT code, 3 runs (144 atoms): 27 to 44 s each on one H100.", "HSE06 in our DFT code: both charges' relaxations, the points of both curves, and the searches for lower electronic states (144 atoms): 233 s on one H100.", "HSE06 relaxation of the perfect supercell, and band edges in the primitive cell, in our DFT code (144 atoms): 24 s on one H200.", "HSE06 electron–phonon couplings with the band edges in our DFT code (144 atoms): 111 s on one H100.", "DD-r²SCAN in our DFT code: both charges' relaxations, the points of both curves, and the searches for lower electronic states (144 atoms): 339 s on one H100.", "DD-r²SCAN relaxation of the perfect supercell, and band edges in the primitive cell, in our DFT code (144 atoms): 31 s on one H200.", "HISS in our DFT code: both charges' relaxations, the points of both curves, and the searches for lower electronic states (144 atoms): 358 s on one H100.", "HISS relaxation of the perfect supercell, and band edges in the primitive cell, in our DFT code (144 atoms): 34 s on one H200.", "r²SCAN in our DFT code: both charges' relaxations, the points of both curves, and the searches for lower electronic states (144 atoms): 1,449 s on 32 vCPUs (AMD EPYC 9755).", "r²SCAN relaxation of the perfect supercell, and band edges in the primitive cell, in our DFT code (144 atoms): 30 s on 32 vCPUs (AMD EPYC)."]}